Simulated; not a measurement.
{"formula": "WRh3Pt", "space_group": "P-1", "property": "Bader charges", "method": {"name": "r²SCAN, with Bader's analysis of the density", "program": "our DFT code", "known_error": "In our tests on over 100 crystals, our DFT code's and VASP's mean charges of an element differed by 0.01 e in the median, and by about 0.3 e at most, in perchlorates, where our DFT code's match a calculation with all the electrons."}, "notes": ["Sites are numbered by element in the order of the structure's list, and are given only where an element's atoms differ by 0.05 e or more.", "A Bader charge is not an oxidation state: in a salt it's usually smaller, and in an alloy it also counts how the atoms share the space.", "Our own script averages the atoms' charges, and gives any maximum of the density on a bond between two like atoms of a non-metal or metalloid to those atoms.", "Electrons between the atoms, as in an electride, count as an atom's unless the density has a maximum there.", "The values leave out spin–orbit coupling."], "structure": {"cell": {"a": 4.729, "b": 5.445, "c": 6.124, "alpha": 102.81, "beta": 97.5, "gamma": 106.99}, "sites": [["W", "2i", 0.1089, 0.4452, 0.2078], ["Rh", "2i", 0.0912, 0.9397, 0.1945], ["Rh", "2i", 0.2979, 0.3544, 0.6022], ["Rh", "2i", 0.4807, 0.7372, 0.9937], ["Pt", "2i", 0.2946, 0.8488, 0.6029]], "relaxed_in": "r²SCAN", "starting_structure": "a calculated one from the Alexandria database"}, "values": {"mean_charges_e": {"W": 1.1, "Rh": -0.2, "Pt": -0.5}, "charges_of_unlike_sites_e": {"Rh1": -0.21, "Rh2": -0.17, "Rh3": -0.23}, "mean_basin_volumes_Å3": {"W": 13.1, "Rh": 14.2, "Pt": 16.2}}, "ground_state": {"method": "r²SCAN", "program": "our DFT code", "energy_above_hull_meV_per_atom": 78, "magnetic_order": "none"}, "run_times": {"this_property": ["Our DFT code, r²SCAN single point with Bader charges (10 atoms, 616 k-points): 29 s on 16 vCPUs (Intel Xeon)."]}}